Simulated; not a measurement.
{"property": "core-level binding energies and their shifts (XPS)", "surface": "α-cristobalite SiO₂(101) with 4.9 single silanols per nm²", "species": "What this step leaves on the surface.", "step": "Ligand swap with a co-reactant, on α-cristobalite SiO₂(101) with 4.9 single silanols per nm²: first TaCl₅ binds at O–H and loses Cl as HCl; and in this step SiH₄ swaps H for the grafted group's Cl", "equation": "O–TaCl₄* + SiH₄ → O–TaHCl₃* + SiH₃Cl", "notation": "A star marks what is bound to the surface. The atoms before a grafted atom count the surface's hydrogens that its ligands have taken, and it may be bonded to more.", "molecules": ["TaCl₅, tantalum pentachloride", "SiH₄, silane"], "structure_from": "r²SCAN+rVV10 in our DFT code relaxed it, after a search with a learned potential. In that functional the step's energy is +0.50 eV, where a negative one is downhill. That doesn't show that the step occurs, and the product may have lower forms.", "series": ["Core levels after a step on α-cristobalite SiO₂(101) with 4.9 single silanols per nm²: first MCl₅ binds at O–H and loses Cl as HCl; and in this step SiH₄ swaps H for the grafted group's Cl, changing the central atom M", "Core levels after a step on α-cristobalite SiO₂(101) with 4.9 single silanols per nm²: first TaL₅ binds at O–H and loses L as HL; and in this step SiH₄ swaps H for the grafted group's L, changing the ligand L", "Core levels after a step on α-cristobalite SiO₂(101) with 4.9 single silanols per nm²: first TaCl₅ binds at O–H and loses Cl as HCl; and in this step a molecule swaps H for the grafted group's Cl, changing the molecule"], "slab": "The slab was cut from the bulk crystal, with two sheets of tetrahedra. Its lowest layers are held at the bulk's places, and their cut bonds are capped with H. Its top was annealed with the learned potential PET-MAD-S 1.6, and r²SCAN+rVV10 then chose among several forms. Here its cell has 64 O, 32 Si, 16 H, Ta and 3 Cl in all, on 1.63 nm², which makes 0.61 of the added species per nm².", "definition": "A binding energy is the energy that takes one electron out of that atom's core shell, with the other electrons relaxed and the nuclei held, as in the main line of an X-ray photoelectron spectrum (XPS). It counts from the clean face's vacuum level, with the substrate's own lines held where they are on the clean face, as spectra are aligned in practice. A measured spectrum counts from the sample's Fermi level, and so lies several eV lower, so it's the distances between the lines here, the substrate's included, that compare with one. A shift is this line less the other, so that a positive one is a higher binding energy. Its initial-state part is the change in the depth of the shell's Kohn–Sham level without a hole, and its final-state part is the rest, which is negative where the hole is better screened. Satellites, multiplets and vibrations are left out.", "method": "Plane-wave PAW DFT in VASP 6.6.1, in r²SCAN, HSE06 and PBEsol, all on that one structure, with a cutoff of 450 eV, real-space projectors, Gaussian smearing of 0.05 eV, the Γ point, and the Coulomb kernel cut off across the vacuum. The PAW files are O, Si_GW, H, Ta_pv and Cl_GW. Each energy is the difference of two self-consistent total energies, with and without the hole (ΔSCF). The hole is spherical and has no spin, and the rest of the core is frozen. The runs have no spin. The electron leaves the slab. Our own classical correction turns the thin slab, with a hole in every cell, into a thick solid with one hole. It treats the hole as a charge in a layered dielectric (after Komsa and Pasquarello, Phys. Rev. Lett. 110, 095505, 2013), whose permittivity is the slab's own answer to a field in r²SCAN. With a hole the bands' fillings are held, with few or no empty bands, so VASP's warnings of too few bands and of their order are expected. The energy is minimised until a step gains under 3 meV, or for at most 16 steps (twice, if those still gain over 30), in PBEsol from the ground state's orbitals, and then in each other functional from the last one's. That aims at the state which grows out of the ground state, though where the hole pulls an empty level down, electrons can drift into it. Charges are Bader's, from critic2, and count the hole's own. They're only a rough guide to a shift, since a hole makes its atom's basin swell, and the border between two atoms of one element moves easily. So a species' gain of Bader electrons overstates what the hole draws from the slab, most of all where its atom is bonded to the surface. A bond here is a distance within about 0.4 Å of the sum of two covalent radii.", "scale": "The calculation gives only differences, so each functional is made to match one measured line of each element, which no shift depends on: Ta 4f7/2 at 21.6 eV from the Fermi level in tantalum (as given by the X-Ray Data Booklet), with HSE06 made to match r²SCAN on TaCl5 gas instead; Cl 2p3/2 at 207.39 eV in HCl gas (as given by Beach, 1985); O 1s at 539.9 eV in H2O gas (as given by Ozaki et al., 2016); Si 2p3/2 at 107.1 eV in SiH4 gas (our estimate from the 107.3 eV that Ozaki et al., 2016 give for Si 2p, which we take for the doublet's centre). ", "known_errors": "Our lab check was on OH, water and small molecules on oxides, half of them on TiO₂. r²SCAN missed 14 measured shifts between two lines of one element in one sample by 0.30 eV on average, or 11% of their mean size (HSE06 by 0.31 eV and PBEsol by 0.29 eV), and by 1.1 at most, and had the right sign in 14 of the 14 of 0.2 eV or more. It missed 4 distances between lines of unlike elements by 0.34 eV on average, or 0.16% (HSE06 by 0.26 eV and PBEsol by 0.53 eV), and by 0.5 at most. That met our own marks. It had no case like this one, with such a species on this sort of substrate, so these values' errors may be larger. A transition metal's own line in a compound is less sure: r²SCAN missed 6 measured shifts of Ti, Cr, Fe and Co between gases by 0.45 eV on average, or 18% (HSE06 by 0.30 eV). The scale of Ta is set in a metallic crystal, and carries over to other materials less well. On such scales r²SCAN's binding energies of gases were off from measurements by -0.1 to +0.1 eV for Sn, -1.2 to -0.3 eV for Ti, -1.1 to -0.3 eV for Cr, +0.3 to +0.4 eV for Fe and +0.2 to +0.9 eV for Co (at most 0.3%), and no other element was tested. A distance between such a line and another element's has that error too, and shifts between like compounds should be surer. On the molecules by which we chose the PAW files, r²SCAN's shifts differed on average from those of all-electron PySCF, whose whole core relaxes, by 0.19 eV for Ta (6%; 3 molecules; 0.07 eV in the final-state part alone), 0.09 eV for Cl (3%; 7 molecules; 0.03 eV in the final-state part alone), 0.03 eV for O (2%; 8 molecules; 0.05 eV in the final-state part alone) and 0.18 eV for Si (7%; 6 molecules; 0.11 eV in the final-state part alone). In tests on a few insulators and semiconductors, a line moved by 0.03 eV on average and 0.16 at most with the holes twice as far apart, at the same coverage (21 holes, in PBEsol); by 0.03 eV on average and 0.10 at most with a thicker slab (9 holes, in PBEsol); by 0.01 eV on average and 0.08 at most with a finer k-mesh (15 holes, in PBEsol); by 0.03 eV on average and 0.13 at most with a cutoff of 600 eV and exact projectors (9 holes, in r²SCAN). Between our thin slabs of one compound, the distance of the substrate's own lines from each other varies by up to about 0.4 eV (0.7 in SrTiO₃). No shift of a surface species from a free molecule was checked against measurements, and such a one also has the error of the face's vacuum level. The lines are for this coverage, and include the field of the species in the other cells. In three PBEsol tests outside metals, a quarter of the coverage moved a line by 0.14 to 0.37 eV, or 14 to 27% of the species' change to the vacuum level. A line also depends on its structure: bonds 0.02 Å shorter moved one molecule's Hf 4f by 0.22 eV.", "substrate": {"about": "Its own lines are of a hole on one atom near the clean slab's middle, which is only 4 Å under its outermost atoms, moved by their initial-state shifts to the mean of that element's atoms there.", "binding_energy_eV": {"Si 2p3/2": {"r²SCAN": 108.64, "HSE06": 108.69, "PBEsol": 108.4}, "O 1s": {"r²SCAN": 537.97, "HSE06": 537.95, "PBEsol": 537.94}}, "electronic_permittivity_in_the_slab's_middle_in_r²SCAN": 2.2, "change_of_the_vacuum_level_from_the_clean_face's_in_r²SCAN_eV": 0.2}, "lines": [{"line": "Ta 4f7/2", "atom": "Ta1", "which_is": "Ta in Cl3HTa, bonded to H and 3 Cl, and to 2 O of the surface", "atoms_like_it_with_itself": 1, "bond_lengths_ang": {"H": [1.76], "Cl": [2.25, 2.35, 2.35], "surface O": [1.89, 2.39]}, "height_over_the_clean_face's_outermost_heavy_atom_ang": 1.2, "binding_energy_eV": {"r²SCAN": 32.65, "HSE06": 32.63, "PBEsol": 32.05}, "shifts": [{"from": "free TaCl5's Ta bonded to 5 Cl", "eV": {"r²SCAN": -1.19, "HSE06": -1.22, "PBEsol": -1.2}, "initial-state_part_in_r²SCAN_eV": -0.59, "final-state_part_in_r²SCAN_eV": -0.6}], "in_r²SCAN": {"bader_charge_without_and_with_the_hole_e": [2.55, 2.27], "species'_gain_of_bader_electrons_with_the_hole": 0.35, "correction_for_the_hole's_images_already_included_eV": 2.19}}, {"line": "Cl 2p3/2", "atom": "Cl2", "which_is": "Cl in Cl3HTa, bonded to Ta", "atoms_like_it_with_itself": 2, "bond_lengths_ang": {"Ta": [2.35]}, "height_over_the_clean_face's_outermost_heavy_atom_ang": 2.6, "binding_energy_eV": {"r²SCAN": 204.9, "HSE06": 204.93, "PBEsol": 204.92}, "shifts": [{"from": "free TaCl5's Cl bonded to Ta (the mean of 5 such atoms, at 205.97 eV in r²SCAN, which lie from 205.54 to 206.26)", "eV": {"r²SCAN": -1.07, "HSE06": -1.07, "PBEsol": -1.04}, "initial-state_part_in_r²SCAN_eV": -0.58, "final-state_part_in_r²SCAN_eV": -0.49}], "in_r²SCAN": {"bader_charge_without_and_with_the_hole_e": [-0.57, 0.09], "species'_gain_of_bader_electrons_with_the_hole": 0.19, "range_of_the_like_atoms'_initial-state_shifts_from_this_one_eV": [0.0, 0.28], "correction_for_the_hole's_images_already_included_eV": 2.25}}, {"line": "Cl 2p3/2", "atom": "Cl3", "which_is": "Cl in Cl3HTa, bonded to Ta", "atoms_like_it_with_itself": 1, "bond_lengths_ang": {"Ta": [2.25]}, "height_over_the_clean_face's_outermost_heavy_atom_ang": 2.4, "binding_energy_eV": {"r²SCAN": 205.68, "HSE06": 205.72, "PBEsol": 205.65}, "shifts": [{"from": "free TaCl5's Cl bonded to Ta (the mean of 5 such atoms, at 205.97 eV in r²SCAN, which lie from 205.54 to 206.26)", "eV": {"r²SCAN": -0.28, "HSE06": -0.28, "PBEsol": -0.31}, "initial-state_part_in_r²SCAN_eV": 0.19, "final-state_part_in_r²SCAN_eV": -0.47}], "in_r²SCAN": {"bader_charge_without_and_with_the_hole_e": [-0.48, 0.15], "species'_gain_of_bader_electrons_with_the_hole": 0.18, "correction_for_the_hole's_images_already_included_eV": 2.25}}, {"line": "O 1s", "atom": "O4", "which_is": "surface O bonded to H and Si, and to Ta of the species", "atoms_like_it_with_itself": 1, "bond_lengths_ang": {"H": [0.97], "Si": [1.66], "species Ta": [2.39]}, "height_over_the_clean_face's_outermost_heavy_atom_ang": 0.0, "binding_energy_eV": {"r²SCAN": 539.42, "HSE06": 539.43, "PBEsol": 539.34}, "shifts": [{"from": "the substrate's own line", "eV": {"r²SCAN": 1.45, "HSE06": 1.48, "PBEsol": 1.39}, "initial-state_part_in_r²SCAN_eV": 1.34, "final-state_part_in_r²SCAN_eV": 0.11}], "in_r²SCAN": {"bader_charge_without_and_with_the_hole_e": [-1.47, -0.9], "correction_for_the_hole's_images_already_included_eV": 2.09}}, {"line": "O 1s", "atom": "O5", "which_is": "surface O bonded to Si, and to Ta of the species", "atoms_like_it_with_itself": 1, "bond_lengths_ang": {"Si": [1.64], "species Ta": [1.89]}, "height_over_the_clean_face's_outermost_heavy_atom_ang": -0.3, "binding_energy_eV": {"r²SCAN": 537.65, "HSE06": 537.63, "PBEsol": 537.68}, "shifts": [{"from": "the substrate's own line", "eV": {"r²SCAN": -0.32, "HSE06": -0.32, "PBEsol": -0.26}, "initial-state_part_in_r²SCAN_eV": 0.64, "final-state_part_in_r²SCAN_eV": -0.96}], "in_r²SCAN": {"bader_charge_without_and_with_the_hole_e": [-1.34, -0.81], "correction_for_the_hole's_images_already_included_eV": 2.11}}], "agreement_of_the_functionals": {"shifts_whose_sign_they_agree_on": 5, "shifts_whose_sign_they_disagree_on": 0, "their_mean_span": "0.05 eV, or 5% of the shifts' mean size"}, "clean_face's_top_atoms'_binding_energies_in_r²SCAN_eV": ["O bonded to H and Si, 0.3 Å deep: 538.52", "O bonded to 2 Si, 1.3 Å deep: 538.13", "O bonded to 2 Si, 1.9 Å deep: 538.04", "O bonded to 2 Si, 2.9 Å deep: 537.98"], "structure": {"about": "In Å, with z along the outward normal. The atoms with lines are numbered, and the rest of the species and the slab's nearest atoms follow.", "cell_ang": [[12.857, 0.0, 0.0], [-2.052, 12.692, 0.0], [0.0, 0.0, 21.0]], "atoms": ["Ta1 0.00 0.00 0.00", "Cl2 1.73 -0.71 1.42", "Cl3 -1.62 -0.97 1.22", "O4 1.94 0.72 -1.19", "O5 -1.07 0.21 -1.54", "Cl 0.14 2.27 0.60", "H 0.63 -1.34 -0.94", "H 2.69 0.39 -0.68", "Si -1.52 -0.32 -3.03", "H 1.87 -2.42 -1.04", "Si 2.25 1.41 -2.67", "H -1.26 3.43 -0.68", "O 0.89 2.22 -2.98", "O 2.49 -3.04 -1.47", "O -0.72 -1.69 -3.28", "O -1.09 0.82 -4.08", "O 3.52 2.38 -2.54", "O 2.46 0.25 -3.76", "O -3.09 -0.65 -3.16", "O -1.92 3.92 -1.20", "Si -0.28 2.22 -4.10", "Si 2.17 -3.51 -2.99", "O 0.62 -3.89 -3.27", "Si -0.85 -3.28 -3.54"]}, "run_times": ["the ground state of a slab in VASP, in PBEsol and then r²SCAN and then HSE06, with its answer to a field (116 atoms): 955 s on 16 vCPUs (Intel Xeon).", "a core hole of a slab in VASP, in PBEsol and then r²SCAN and then HSE06, 5 runs (116 atoms): 680 to 1,066 s each on 16 vCPUs (AMD EPYC, Intel Xeon)."]}